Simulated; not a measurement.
{"formula": "MgAs2Te4", "space_group": "R-3m", "property": "one free layer's structure and bands, and the energy to peel it off the crystal", "method": {"name": "r²SCAN+rVV10, with HSE06 for the gap that is marked so", "program": "dft", "known_error": "In our tests its exfoliation energies lay within the wide scatter of measurements for three crystals and 35% under the one measurement for a fourth, the gaps of 11 monolayers were on average a fifth narrower than tunnelling spectra give on a substrate (which itself narrows them), and the ionisation energies of three dichalcogenides were within 0.15 eV of the usual values on a substrate, so that with the narrow gaps their affinities came out 0.4 to 0.6 eV too large, while wide-gap BN's ionisation energy was 1.5 eV too small. Those tests were all without HSE06."}, "notes": ["The layer's other figures leave out spin–orbit coupling.", "The shortest contact between the crystal's layers is Te–Te.", "The layer was relaxed with about 14 Å of vacuum between its images, keeping its symmetry, and wasn't tested for distortions or unstable vibrations. Its cell is converged to about 0.3% by its stress, with any steps made between relaxations in fixed cells.", "The space group and the ground state are the bulk crystal's, as are the sizes of the errors in the later notes, though their warnings about the method hold for the layer too.", "The remaining notes are on the crystal's structure and ground state.", "Without spin–orbit coupling, a narrow gap in r²SCAN+rVV10 of a compound of Sb, Te, Hg or Tl can be too wide as well as too narrow."], "caution": "Some of these results are doubtful; see the notes after them.", "structure": {"free_layer": {"layer_group_in_its_standard_setting": "p-3m1", "cell": {"a": 4.092, "b": 4.092, "gamma": 120.0}, "columns": ["element", "x", "y", "height_Å"], "atoms": [["Mg", 0.0, 0.0, 0.0], ["As", 0.6667, 0.3333, -3.613], ["As", 0.3333, 0.6667, 3.613], ["Te", 0.0, 0.0, -5.133], ["Te", 0.3333, 0.6667, -1.73], ["Te", 0.6667, 0.3333, 1.73], ["Te", 0.0, 0.0, 5.133]], "relaxed_in": "r²SCAN+rVV10"}, "bulk_crystal": {"cell": {"a": 4.106, "c": 40.143}, "sites": [["Mg", "3a", 0, 0, 0], ["As", "6c", 0, 0, 0.423], ["Te", "6c", 0, 0, 0.1276], ["Te", "6c", 0, 0, 0.2904]], "relaxed_in": "r²SCAN+rVV10", "starting_structure": "a calculated one from the Alexandria database"}}, "values": {"exfoliation_energy_meV_per_Å2": 20.3, "exfoliation_energy_meV_per_atom": 42, "layer_band_gap_eV": 0.97, "layer_gap_is_direct": false, "layer_least_direct_gap_eV": 1.09, "layer_valence_top_at": "a point 0.3 of the way from Γ to M", "layer_conduction_bottom_at": "M", "layer_band_gap_hse06_eV": 1.18, "layer_band_gap_with_spin_orbit_eV": 0.89, "layer_ionisation_energy_eV": 5.08, "layer_electron_affinity_eV": 4.12, "layer_magnetic_order": "none", "layer_thickness_between_outermost_nuclei_Å": 10.27, "layer_strain_when_freed_percent": -0.3, "layer_spacing_in_the_crystal_Å": 13.38, "shortest_contact_between_layers_Å": 3.93}, "ground_state": {"method": "r²SCAN+rVV10", "program": "dft", "energy_above_hull_meV_per_atom": 55, "magnetic_order": "none"}, "notes_on_the_results": {"notes": ["Where the edges lie is less sure than the gap, since other valleys may come close.", "In HSE06, by the DFT code, at the same positions and without spin–orbit coupling, the layer's gap is 1.18 eV, indirect by 0.15 eV. The crystal's gap in HSE06 is 1.00 eV.", "In the DFT code's r²SCAN+rVV10, the layer's gap is 0.89 eV with spin–orbit coupling and 0.97 eV without."]}, "run_times": {"this_property": ["r²SCAN+rVV10 single point, 7 runs (7 atoms): from 11 s (36 k-points, cell with vacuum) to 20 s (192 k-points) on 4 vCPUs (AMD EPYC), summing to 1.9 min.", "r²SCAN+rVV10 single point (7 atoms, 192 k-points): 11 s on 16 vCPUs (AMD EPYC).", "r²SCAN+rVV10 relaxation in a fixed cell, 3 runs (7 atoms, 64 k-points, cell with vacuum, 4 steps): 14 to 19 s each on 4 vCPUs (AMD EPYC), summing to 51 s.", "r²SCAN+rVV10 single point with band energies, 2 runs (7 atoms, 64 k-points, bands at 72 k-points, cell with vacuum): 8 to 9 s each on 16 vCPUs (AMD EPYC).", "r²SCAN+rVV10 single point with band energies, 8 runs (7 atoms, 64 k-points, cell with vacuum): from 12 s (bands at 12 k-points) to 19 s (bands at 26 k-points) on 4 vCPUs (AMD EPYC), summing to 2.0 min.", "HSE06 single point with band energies, 2 runs (7 atoms): 32 s (100 k-points, bands at 5 k-points) and 64 s (98 k-points, bands at 4 k-points, cell with vacuum) on 16 vCPUs (AMD EPYC).", "r²SCAN+rVV10+SOC single point with band energies (7 atoms, 36 k-points, bands at 12 k-points, cell with vacuum): 12 s on 16 vCPUs (AMD EPYC).", "Together these used 55 vCPU-minutes."]}}